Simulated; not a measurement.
{"formula": "CsTl2IF2", "space_group": "P2_1/m", "property": "orbital make-up of the electronic states", "method": {"name": "r²SCAN+rVV10, with Löwdin's projections of the states", "program": "our DFT code", "known_error": "In our tests on 61 crystals, our DFT code and VASP agreed within 0.05 eV on a centre and 1 point on a share nine times in ten, but another choice of orbitals often changes a share by 10 to 60% of itself, and typically moves a centre by 0.1 eV, or by 0.3 for an early metal's d and 0.7 for a metal's p."}, "notes": ["Our DFT code projects the states on free atoms' orbitals, made orthogonal by Löwdin's method, and our own script averages over energy, so counts and shares are approximate.", "A shell's centre is the mean energy of the middle 80% of its filled states, over all its element's atoms, and its marks are the means around their 10% and 90% points. Its count includes its share of the bonds, so a formally empty shell has one too.", "What a shell has below the lowest energy that is counted, as in the 2s bands of N, O and F, is left out, so its count can be short.", "Energies are from the valence-band top, and states are counted down to −12 eV, or −17 for Cs 5p and Tl 6s. A shell may have gaps between its marks, so its centre is a mean and needn't be a level. Weight in a distant band can pull a mark far out, and the centre too.", "The shares of the highest filled and the lowest empty state are means over any states that are degenerate with them. Those within 0.3 eV can differ, since a flatter band nearby can outweigh that state.", "The rest of the states lies in shells that aren't named, such as most elements' outer s, or in no orbital, as between the atoms. Most metals' empty p shells aren't projected on, so their neighbours' counts and shares take in part of that weight.", "The empty d shell of Cs isn't projected on, so the other atoms' shares take in part of that weight.", "These states are calculated without spin–orbit coupling, which would split Cs 5p, I 5p and Tl 6p.", "The remaining notes are on the crystal's structure and ground state.", "Without spin–orbit coupling, the gap in r²SCAN+rVV10 of a halide of Tl or Pb is typically about 10% too narrow.", "With spin–orbit coupling a gap in r²SCAN+rVV10 is usually too narrow, so it needn't be nearer the real one than the gap without."], "values": {"filled_shells": {"Cs 5p": {"electrons_per_atom": 5.9, "centre_eV": -6.81, "lower_mark_eV": -7.0, "upper_mark_eV": -5.8}, "Tl 6s": {"electrons_per_atom": 1.8, "centre_eV": -3.26, "lower_mark_eV": -5.2, "upper_mark_eV": -0.4}, "Tl 6p": {"electrons_per_atom": 0.7, "centre_eV": -2.76, "lower_mark_eV": -8.3, "upper_mark_eV": -0.7}, "I 5p": {"electrons_per_atom": 5.4, "centre_eV": -0.87, "lower_mark_eV": -2.1, "upper_mark_eV": -0.3}, "F 2p": {"electrons_per_atom": 5.7, "centre_eV": -2.87, "lower_mark_eV": -4.9, "upper_mark_eV": -1.7}}, "shares_within_0.3_eV_of_the_valence_band_top_percent": {"I 5p": 64, "Tl 6s": 23, "F 2p": 8, "Tl 6p": 3, "the rest": 2}, "shares_within_0.3_eV_of_the_conduction_band_bottom_percent": {"Tl 6p": 78, "F 2p": 4, "I 5p": 4, "Tl 6s": 2, "the rest": 12}, "shares_of_the_highest_filled_state_percent": {"I 5p": 55, "Tl 6s": 30, "F 2p": 10, "Tl 6p": 4, "the rest": 1}, "shares_of_the_lowest_empty_state_percent": {"Tl 6p": 76, "F 2p": 5, "Tl 6s": 2, "I 5p": 1, "the rest": 17}}, "structure": {"cell": {"a": 7.294, "b": 6.602, "c": 7.65, "beta": 100.42}, "sites": [["Cs", "2e", 0.158, 0.25, 0.4616], ["Tl", "2e", 0.0948, 0.25, 0.9686], ["Tl", "2e", 0.6003, 0.25, 0.1743], ["I", "2e", 0.6633, 0.25, 0.7292], ["F", "4f", 0.1447, 0.5153, 0.7611]], "relaxed_in": "r²SCAN+rVV10", "starting_structure": "a calculated one from the Alexandria database"}, "ground_state": {"method": "r²SCAN+rVV10", "program": "our DFT code", "energy_above_hull_meV_per_atom": 16, "magnetic_order": "none"}, "notes_on_the_results": {"notes": ["The highest energy at which Cs 5p holds most of the states is −6.51 eV, and the next band begins 1.10 eV above that."]}, "run_times": {"this_property": ["Our DFT code, r²SCAN+rVV10 single point with density of states (12 atoms, 4×4×4 k-mesh, 576-point k-mesh for the density of states): 35 s on 16 vCPUs (Intel Xeon)."]}}